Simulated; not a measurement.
{"formula": "GdCr3(BO3)4", "space_group": "R32", "property": "band gap and magnetic moments under pressure", "method": {"name": "r²SCAN+U (U = 1 eV on Cr), from cells of slightly less and more volume with the shape and atoms relaxed, at 0 K", "program": "dft", "known_error": "In our tests of r²SCAN on nine mostly stiff crystals without moments, the gap's dE/d ln V was on average 1.0 eV from the measured one and its dE/dP 7 meV per GPa, though a soft crystal's error per GPa can be many times that, and those tests say nothing of a magnet's slopes."}, "notes": ["The remaining notes are on the crystal's structure and ground state.", "In our tests on oxides, the gap in r²SCAN with a U missed measured ones by 0.5 eV on average, and was about as often too wide as too narrow.", "r²SCAN+U can choose the wrong magnetic order, or give one to a crystal that really has none."], "values": {"gap_slope_with_pressure_meV_per_GPa": 21.9, "gap_slope_with_log_volume_eV": -4.02, "least_direct_gap_slope_with_log_volume_eV": -4.39, "log_moment_slope_with_log_volume": 0.09, "hydrostatic_bulk_modulus_GPa": 183}, "structure": {"cell": {"a": 9.497, "c": 7.505}, "sites": [["Gd", "3a", 0, 0, 0], ["Cr", "9d", 0.4448, 0, 0], ["B", "3b", 0, 0, 0.5], ["B", "9e", 0.5567, 0, 0.5], ["O", "9e", 0.145, 0, 0.5], ["O", "9e", 0.4112, 0, 0.5], ["O", "18f", 0.0289, 0.8139, 0.1832]], "relaxed_in": "r²SCAN+U (U = 1 eV on Cr)", "starting_structure": "a calculated one from the Materials Project"}, "ground_state": {"method": "r²SCAN+U", "program": "dft", "energy_above_hull_meV_per_atom": 9, "band_gap_eV": 3.19, "magnetic_order": "ferromagnetic"}, "notes_on_the_results": {"notes": ["With 2% less and more volume (steps of 0.02 in ln V), and the shape and atoms relaxed, in the same magnetic order, the pressure changes by +3.81 and −3.51 GPa, which is a bulk modulus of 183 GPa. Each 1% of volume changes a by 0.21% and c by 0.59%.", "The r²SCAN+U gap changes by +80 meV when squeezed and by −81 meV when stretched, so dE/d ln V is −4.02 eV and dE/dP is 21.9 meV per GPa.", "The least direct gap changes by +86 meV when squeezed and by −90 meV when stretched, so its dE/d ln V is −4.39 eV and its dE/dP is 24.0 meV per GPa.", "The integral of the spin density's size, which is 0.82 μB per atom, changes by −0.18% when squeezed and by +0.19% when stretched, so d ln m/d ln V is 0.09. The net moment doesn't change."]}, "run_times": {"this_property": ["r²SCAN+U relaxation in a fixed cell, 5 runs (20 atoms, 6×6×6 k-mesh, spin-polarised): from 17 s (2 steps) to 40 s (5 steps) on 16 vCPUs (AMD EPYC), summing to 2.5 min.", "r²SCAN+U single point with band energies, 3 runs (20 atoms, 6×6×6 k-mesh, bands at 34 k-points, spin-polarised): 22 to 28 s each on 16 vCPUs (AMD EPYC), summing to 74 s.", "Together these used 59 vCPU-minutes."]}}